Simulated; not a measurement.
{"series": "Loss of X from InFX2 as a radical, in the gas", "what_changes": "the ligand X", "about": "These values are gathered from the members' own records, and the series may have further members that aren't given here. A pair of members is compared in the methods that have both. The methods disagree on it if two put it in opposite orders, each by more than any stated margin, and it's otherwise too close to tell if one is within that margin. Signs are counted likewise. A percentage is null where the mean size is within the margin. Agreement between methods doesn't show that they're right.", "quantities": [{"quantity": "the reaction's enthalpy at 298 K, in kJ/mol", "methods_and_checks": ["Single points, in Gaussian bases, on PBE0-D3(BJ) structures, with shared vibrational and spin–orbit terms. CCSD(T) is in a triple-zeta basis, with MP2's correction to quadruple zeta. A member may never have been made. The check that follows covers only the members that are marked as within it. On 36 measured main-group bond enthalpies (nearly all to H, halogens or alkyls, and none of them to Ga or In), ωB97M-V is off by a mean of 10 kJ/mol (3.1%), and passes the marks that were set beforehand."], "members": [{"member": "InH2F (X = H)", "ωB97M-V": 293.8, "PBE0-D3(BJ)": 277.2, "r²SCAN-D4": 277.2, "ωB97M(2)": 290.1, "CCSD(T)": 291.5}, {"member": "InMe2F (X = Me)", "ωB97M-V": 265.6, "PBE0-D3(BJ)": 252.1, "r²SCAN-D4": 234.0, "ωB97M(2)": 265.5, "CCSD(T)": 260.6}, {"member": "InFCl2 (X = Cl)", "ωB97M-V": 358.9, "PBE0-D3(BJ)": 349.4, "r²SCAN-D4": 350.0, "ωB97M(2)": 356.1, "CCSD(T)": 351.4}, {"member": "InF(OH)2 (X = OH, hydroxo)", "ωB97M-V": 341.6, "PBE0-D3(BJ)": 325.9, "r²SCAN-D4": 324.6, "ωB97M(2)": 346.2, "CCSD(T)": 345.0}], "agreement": {"margin": 4.0, "all methods": {"on_each_member's_sign": {"agree": 4, "disagree": 0}, "on_each_pair's_order": {"agree": 6, "disagree": 0}}, "PBE0-D3(BJ) against ωB97M-V": {"on_each_member's_sign": {"agree": 4, "disagree": 0}, "on_each_pair's_order": {"agree": 6, "disagree": 0}, "mean_difference": -13.8, "mean_absolute_difference_as_percent_of_the_mean_size": 4.4, "mean_absolute_difference_in_changes_between_members_as_percent_of_their_mean_size": 7.2}, "r²SCAN-D4 against ωB97M-V": {"on_each_member's_sign": {"agree": 4, "disagree": 0}, "on_each_pair's_order": {"agree": 6, "disagree": 0}, "mean_difference": -18.5, "mean_absolute_difference_as_percent_of_the_mean_size": 5.9, "mean_absolute_difference_in_changes_between_members_as_percent_of_their_mean_size": 20.9}, "ωB97M(2) against ωB97M-V": {"on_each_member's_sign": {"agree": 4, "disagree": 0}, "on_each_pair's_order": {"agree": 6, "disagree": 0}, "mean_difference": -0.5, "mean_absolute_difference_as_percent_of_the_mean_size": 0.9, "mean_absolute_difference_in_changes_between_members_as_percent_of_their_mean_size": 8.4}, "CCSD(T) against ωB97M-V": {"on_each_member's_sign": {"agree": 4, "disagree": 0}, "on_each_pair's_order": {"agree": 6, "disagree": 0}, "mean_difference": -2.85, "mean_absolute_difference_as_percent_of_the_mean_size": 1.4, "mean_absolute_difference_in_changes_between_members_as_percent_of_their_mean_size": 10.8}}}, {"quantity": "the length of the bond that breaks, in Å", "methods_and_checks": ["Relaxed in PBE0-D3(BJ), in the DFT code. On 33 measured gas-phase bond lengths, PBE0-D3(BJ) is off by a mean of 0.009 Å (0.5%), and passes the marks that were set beforehand."], "members": [{"member": "InH2F (X = H)", "PBE0-D3(BJ)": 1.704}, {"member": "InMe2F (X = Me)", "PBE0-D3(BJ)": 2.132}, {"member": "InFCl2 (X = Cl)", "PBE0-D3(BJ)": 2.287}, {"member": "InF(OH)2 (X = OH, hydroxo)", "PBE0-D3(BJ)": 1.958}]}]}